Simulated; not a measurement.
{"formula": "Bi6MnSe10", "space_group": "R-3m", "property": "dielectric response", "method": {"name": "r²SCAN+rVV10 finite displacements for the vibrations and the Born charges, by forces and Berry phases, and PBEsol+U (U = 3.9 eV on Mn) perturbation theory for the electronic permittivity, at 0 K, in its magnetic order", "program": "dft", "known_error": "In our tests on magnetic insulators, nearly all with a U, PBEsol's electronic permittivity on its own structures was typically 17% above the measured one (17 crystals, whose mean errors ran from 5 to 40%), and in CrN, where it stood in as it does here, both permittivities were about 35% above those of one measured film, but no tested crystal was made of layers or chains."}, "notes": ["The indices and the reflectance, at normal incidence, hold well below the gap and above the vibrations, and the polarisability is by Clausius and Mossotti's relation. A single permittivity is a mean over directions, and the single index and the reflectance follow from the mean electronic permittivity. The principal indices are listed lowest first, and the birefringence is their spread.", "Tensors have x along a and y in the plane of a and b, and a Born tensor is that of the atom at its site's listed position, with a row for each direction of the field. An element's sites are numbered in the structure's order.", "The listed frequencies are harmonic, at Γ and transverse, with each degenerate set given once. Stability away from Γ wasn't calculated.", "The values leave out spin–orbit coupling.", "The remaining notes are on the crystal's structure and ground state.", "The ground state leaves out spin–orbit coupling, which may narrow or close its gap.", "Without spin–orbit coupling, the gap in r²SCAN+rVV10 of a compound of Pb, Bi or Po can be far wider than the real one, as it is in PbTe and Bi₂Te₃.", "r²SCAN+rVV10 can choose the wrong magnetic order, or give one to a crystal that really has none."], "caution": "Some of these results are doubtful; see the notes after them.", "structure": {"cell": {"a": 4.109, "c": 97.428}, "sites": [["Bi", "6c", 0, 0, 0.2372], ["Bi", "6c", 0, 0, 0.2983], ["Bi", "6c", 0, 0, 0.4694], ["Mn", "3a", 0, 0, 0], ["Se", "6c", 0, 0, 0.051], ["Se", "6c", 0, 0, 0.1161], ["Se", "6c", 0, 0, 0.1811], ["Se", "6c", 0, 0, 0.3478], ["Se", "6c", 0, 0, 0.4133]], "relaxed_in": "r²SCAN+rVV10", "starting_structure": "a guess, made by putting other elements into another crystal's structure, and relaxing or resizing it with learned potentials"}, "values": {"static_permittivity": 53.2, "electronic_permittivity": 17.5, "ionic_permittivity": 35.7, "refractive_index": 4.18, "principal_refractive_indices": [3.65, 4.426, 4.426], "birefringence": 0.776, "reflectance_below_the_gap": 0.377, "electronic_polarisability_Å3_per_formula_unit": 95.9, "static_permittivity_tensor": [[71.3, 0, 0], [0, 71.3, 0], [0, 0, 17.0]], "electronic_permittivity_tensor": [[19.6, 0, 0], [0, 19.6, 0], [0, 0, 13.3]], "born_charges_e": [{"site": "Bi1", "mean": 5.08, "tensor": [[6.38, 0, 0], [0, 6.38, 0], [0, 0, 2.46]]}, {"site": "Bi2", "mean": 4.8, "tensor": [[5.95, 0, 0], [0, 5.95, 0], [0, 0, 2.48]]}, {"site": "Bi3", "mean": 5.08, "tensor": [[6.4, 0, 0], [0, 6.4, 0], [0, 0, 2.45]]}, {"site": "Mn", "mean": 3.17, "tensor": [[3.47, 0, 0], [0, 3.47, 0], [0, 0, 2.58]]}, {"site": "Se1", "mean": -2.77, "tensor": [[-3.69, 0, 0], [0, -3.69, 0], [0, 0, -0.94]]}, {"site": "Se2", "mean": -4.2, "tensor": [[-4.71, 0, 0], [0, -4.71, 0], [0, 0, -3.18]]}, {"site": "Se3", "mean": -2.98, "tensor": [[-4.04, 0, 0], [0, -4.04, 0], [0, 0, -0.86]]}, {"site": "Se4", "mean": -3.65, "tensor": [[-4.04, 0, 0], [0, -4.04, 0], [0, 0, -2.86]]}, {"site": "Se5", "mean": -2.95, "tensor": [[-4.01, 0, 0], [0, -4.01, 0], [0, 0, -0.83]]}], "infrared_active_frequencies_cm-1": [13, 20, 40, 62, 70, 84, 110, 114, 133, 137, 146, 153, 170, 184, 186, 186], "permittivity_that_each_adds": [0.07, 0.0, 0.0, 8.79, 0.0, 21.0, 4.29, 0.19, 0.05, 0.32, 0.0, 0.69, 0.33, 0.0, 0.0, 0.0], "other_optical_frequencies_cm-1": [14, 22, 29, 40, 52, 73, 83, 90, 135, 139, 140, 161, 162, 185, 186, 187], "highest_polar_longitudinal_frequency_cm-1": 186}, "ground_state": {"method": "r²SCAN+rVV10", "program": "dft", "energy_above_hull_meV_per_atom": 8, "magnetic_order": "ferromagnetic", "kind_of_order_is_decided_in_this_method": false}, "notes_on_the_results": {"notes": ["Perturbation theory here doesn't take r²SCAN with spin, so the electronic permittivity is PBEsol+U's, on the same structure. HSE06 gave no electronic permittivity. One of its runs stopped before its end. So PBEsol stood in for HSE06, with a U of 3.9 eV on Mn. In our tests PBEsol+U's value was 8 to 34% above HSE06's in seven magnets, and 81% in one with a narrow gap, so it doesn't compare well with another crystal's in HSE06.", "Of the 35.7 that the ions add to the mean permittivity, 21.0 comes from the vibration at 84 cm⁻¹ (kinetic energy 69% Se and 31% Bi), 8.79 from that at 62 cm⁻¹ (50% Se, 32% Bi and 17% Mn) and 4.29 from that at 110 cm⁻¹ (53% Mn and 42% Se). The polar vibrations' mean frequency, weighted by what each adds and taken over inverse squares, is 79 cm⁻¹. That leaves out those under 62 cm⁻¹, which together add only 0.08.", "The lowest optical vibration's kinetic energy is 62% Bi and 34% Se, and the highest one's 67% Se and 33% Bi.", "The lowest frequency is too near zero to tell whether the crystal would distort, since for such a vibration a real one under 20 cm⁻¹ can't be told from an imaginary one.", "With so narrow a gap the electronic permittivity can be far off.", "The structure's symmetry forbids piezoelectricity.", "A comparison in PBEsol, with a U of 3.9 eV on Mn, without dispersion forces, on the crystal relaxed again, gave no result. In PBEsol+U the least direct gap is only 0.23 eV, under our limit of 0.3 eV, below which the response to a field may not be converged. That relaxation, and any run in PBEsol with phonons or Berry phases, count in this record's times, but not in its values.", "The remaining notes are on the crystal's structure and ground state.", "The magnetic order is undecided, since the lowest states are too close to rank with confidence.", "A further run with spin–orbit coupling ended with markedly other moments than the ground state's, which may or may not be the coupling's doing."]}, "run_times": {"this_property": ["r²SCAN+rVV10 finite-difference Γ-point phonons with their ground state (17 atoms, 100 k-points, spin-polarised): 5.4 min on 16 vCPUs (AMD EPYC).", "r²SCAN+rVV10 single point with Berry-phase polarisation, 18 runs (17 atoms, 9×9×9 k-mesh, spin-polarised): 85 s to 15 min each on 16 vCPUs, summing to 1.7 h.", "HSE06 single point (17 atoms, 49 k-points, spin-polarised): 1.8 min on 16 vCPUs (Intel Xeon).", "HSE06 DFPT permittivity and Born charges with their ground state, unfinished (17 atoms, 49 k-points, spin-polarised): 10 h on 32 vCPUs (Intel Xeon).", "PBEsol+U single point, 7 runs (17 atoms, spin-polarised): from 9 s (25 k-points, light settings) to 44 s (100 k-points) on 4 vCPUs, summing to 2.3 min.", "PBEsol+U single point (17 atoms, 200 k-points, spin-polarised): 30 s on 16 vCPUs (AMD EPYC).", "PBEsol+U search for the lowest filling of the orbitals, 3 runs (17 atoms, 16 k-points, spin-polarised, light settings): 25 to 69 s each on 4 vCPUs, summing to 2.4 min.", "PBEsol+U single point with band energies, 3 runs (17 atoms, 100 k-points, spin-polarised): from 14 s (bands at 10 k-points) to 29 s (bands at 58 k-points) on 16 vCPUs, summing to 70 s.", "PBEsol+U single point with band energies, 2 runs (17 atoms, 100 k-points, spin-polarised): 30 s (bands at 5 k-points) and 45 s (bands at 3 k-points) on 4 vCPUs.", "PBEsol+U DFPT permittivity and Born charges with their ground state (17 atoms, 100 k-points, further k-points of its own for the field's response, spin-polarised): 7.0 min on 16 vCPUs (Intel Xeon).", "PBEsol+U relaxation, 2 runs (17 atoms, spin-polarised): 19 s (49 k-points, 7 steps) and 31 s (100 k-points, 5 steps) on 16 vCPUs (AMD EPYC).", "Together these used 352 vCPU-hours."]}}